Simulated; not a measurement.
{"formula": "Ba2CaWN4", "space_group": "Fddd", "property": "barrier to an ion's migration", "of": {"ion": "Ca", "charge": 2, "mechanism": "interstitial", "path": "the easiest"}, "method": {"name": "r²SCAN in a supercell, on paths from nudged elastic bands in the learned potential PET-MAD", "program": "The DFT code, with UPET 0.3.1 and ASE 3.30 for the paths", "known_error": "For insulators' own interstitials we have compared only four barriers with measurements, and plain r²SCAN was 0.2 to 0.4 eV too low for F in three fluorites, and 0.06 for Ag in AgBr."}, "notes": ["The barrier is the least energy, above the lowest form of one isolated interstitial, at which the hops that were found join into an endless path. The energy to make the interstitial, its binding to other defects, and zero-point motion are left out.", "The supercell has 64 atoms and repeats every 10.8 Å, with the crystal's lattice held. The interstitial is made by adding Ca²⁺, against a uniform background charge, so no polaron goes with it.", "The potential's own figures, the hops' lengths and the size corrections come from structures that the learned potential PET-MAD relaxed and DFT didn't. The potential was trained on r²SCAN, and has no notion of charge.", "Each energy has its own size correction, for the strain between the defect and its periodic copies, which the potential finds in a cell of 256 atoms.", "The search follows a limited number of forms and hops, and can miss a lower path.", "Fixed settings of the search for hops, unless a run says otherwise: BFGS relaxes the defect's forms to 0.015 eV/Å or for 150 steps, whichever comes first. Each hop is first relaxed halfway along, in up to 5 of the roomiest ways past the atoms in between. Only hops that may bear on a barrier, and a few more, get a band, by one of those ways. Another way gets one only if its middle lies below that band's top, so a lower way can be missed. A band starts with 5 to 9 images between its ends, and has springs of 1 eV/Å² and the improved tangent. FIRE moves it to 0.3 eV/Å or for 25 steps, and then, with its top image climbing and looser limits for the others, to 0.04 eV/Å or for 80 steps. A band that passes a resting place is split there. A top image that hasn't settled is then moved on its own, by BFGS. A hop is given up if its ends relax to other places, if over 0.12 eV/Å is left on its top image, or if an atom jumps over 2.2 Å between images. In a larger cell BFGS relaxes each form and saddle to 0.01 eV/Å or for 110 steps, with a saddle kept from moving along its unstable mode, or along its band if none is found. It counts as lost there if its fastest atom's distance to one of its 4 nearest neighbours changes by over 0.3 Å. Any band still running 120 minutes into the search is stopped, and so is any relaxation at 180 minutes.", "Fixed settings of the denser bands in PET-MAD: up to 12 hops that still have no saddle, and may decide the easiest path or the barrier that was asked for, get such bands from two starts, and keep the lower. Those have 7 to 35 images between their ends, whatever number the run has set, and springs of 5 eV/Å². FIRE moves them whole for up to 250 steps, and only then do their top images climb, by BFGS. They are given up 220 minutes into the search, and in this potential the search's other two limits on time are 180 minutes longer than usual.", "Fixed settings of DFT's correction of a hop: it takes up to 10 quasi-Newton steps, which start from the potential's force constants and move no atom over 0.2 Å. They end once the next is predicted to change the energy by under 0.02 eV, or 0.06 after the last that is allowed, and that change is added. A saddle whose first forces reach 0.15 eV/Å (rms) is also tested by a step off it, if any step is left.", "The values leave out spin–orbit coupling.", "The remaining notes are on the crystal's structure and ground state.", "A real form can lie above another if it is made at high pressure or temperature. DFT can also misrank two forms, as r²SCAN puts rutile above anatase, and hcp Co above bcc.", "The gap in r²SCAN is typically 20 to 30% too narrow, by our tests."], "values": {"barrier_eV": 0.82, "path_crosses_the_crystal": "along ⟨110⟩, or along a like direction in a separate row", "hops_calculated_in_DFT": [{"between": "form B and form B", "atoms_move_by_Å": [2.6, 2.57], "saddle_above_the_lowest_form_eV": 0.82}, {"between": "form A and form C", "length_Å": 2.66, "saddle_above_the_lowest_form_eV": 0.84}, {"between": "form A and form B", "atoms_move_by_Å": [3.07, 2.6], "saddle_above_the_lowest_form_eV": 0.87}, {"between": "form A and form B", "atoms_move_by_Å": [3.07, 2.57], "saddle_above_the_lowest_form_eV": 1.12}], "energy_above_the_lowest_form_eV": {"form A": 0.0, "form B": 0.08}, "neighbours_of_the_ion_that_moves_farthest": {"at_the_limiting_saddle": "3 N at 2.25 to 2.41 Å and 1 Ba at 2.92 Å", "nearest_other_atom_there": "Ca at 2.92 Å", "nearest_N_there_had_they_not_moved": "1.67 to 3.04 Å", "nearest_N_when_it_is_on_its_lattice_site": "6 at 2.42 to 2.80 Å"}, "size_correction_in_the_barrier_eV": -0.17, "by_the_learned_potential_alone": {"barrier_eV": 0.82, "energies_along_the_limiting_hop_without_size_correction_eV": [0.07, 0.22, 0.42, 0.44, 0.76, 0.99, 0.59, 0.28, 0.07], "limiting_hop_bows_by_Å": 0.7}}, "structure": {"origin_choice": 2, "cell": {"a": 10.842, "b": 11.998, "c": 17.967}, "sites": [["Ba", "16e", 0.3049, 0.125, 0.125], ["Ba", "16g", 0.125, 0.125, 0.5133], ["Ca", "16g", 0.125, 0.125, 0.2859], ["W", "16f", 0.125, 0.3825, 0.125], ["N", "32h", 0.0147, 0.0261, 0.3828], ["N", "32h", 0.1163, 0.2919, 0.2093]], "relaxed_in": "r²SCAN", "starting_structure": "a measured one from the Crystallography Open Database"}, "ground_state": {"method": "r²SCAN", "program": "dft", "energy_above_hull_meV_per_atom": 12, "magnetic_order": "none"}, "notes_on_the_results": {"notes": ["As the potential relaxes it, without DFT, the interstitial can rest in several forms. Form A is at (0.43, 0.12, 0.03), with 4 N at 2.32 to 2.57 Å, 3 Ba at 2.93 to 3.33 Å, 1 W at 2.98 Å and 2 Ca at 3.19 to 3.50 Å (1 atom of Ba has moved 1.0 Å). Form B, which is 0.15 eV higher, is at (0.07, 0.33, 0.29), with 3 N at 2.22 to 2.46 Å, 1 more N at 2.61 Å, 1 Ba at 2.85 Å and 2 Ca at 2.85 to 3.00 Å (1 atom of Ba has moved 1.3 Å). Form C, which is 0.80 eV higher, is at (0.11, 0.11, 0.63), with 4 N at 2.27 to 2.38 Å, 2 Ba at 2.77 to 2.83 Å and 2 W at 2.91 to 3.02 Å.", "On the potential's interstitial and saddle, r²SCAN found forces of 0.13 eV/Å (rms). Relaxing them in r²SCAN moved atoms by up to 0.13 Å. That took 1 step for the interstitial and 1 step for the saddle.", "Of 16 candidate hops, the potential has a finished band for 15. The search dropped 1 of the 16 beforehand, for lying over about 5 eV halfway or for sliding to another resting place. With no correction for the cell's size, it has the limiting hop's top at 0.99 eV. The lowest hops that this calculation left to the potential are one from form A to form B, of 1.30 Å, with its top at 0.07 eV; one from form A to form B, of 3.31 Å, at 0.85 eV by a path that bows 2.0 Å; one from form B to form B, of 3.06 Å along ⟨012⟩, at 0.86 eV by a path that bows 2.6 Å.", "No barrier is given for all three directions, since what the learned potential takes for a saddle is, in DFT, lower than the place that it leads from, so the true saddle wasn't found.", "In the supercell the potential has 0.99 eV for the saddle that limits its own easiest path, and on the same structures, with no atom moved, a second potential, PET-OMat, has 0.96 eV.", "The remaining notes are on the crystal's structure and ground state.", "The crystal lies 12 meV per atom above another structure of this formula, one built by analogy with a form of Ba₂CaMoN₄, in space group Pbca."]}, "run_times": {"this_property": ["The learned potential PET-MAD, relaxations and nudged elastic bands for an interstitial's hops, then single points of the smaller cell in PET-OMat (65 atoms, at least 15 paths, minima and saddles relaxed again with 257 atoms): 40 min on 16 vCPUs (Intel Xeon).", "The learned potential PET-MAD, finite-difference Hessian to precondition DFT's steps, 6 runs (65 atoms): 47 to 55 s each on 4 vCPUs, summing to 4.9 min.", "r²SCAN single point, 12 runs (65 atoms, 1 k-point, charged cell): 18 to 28 s each on 4 vCPUs (AMD EPYC), summing to 4.3 min.", "Together these used 11 vCPU-hours."]}}